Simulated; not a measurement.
{"formula": "SiO2", "space_group": "I4/mcm", "property": "refractive index and optical absorption", "method": {"name": "r²SCAN by independent particles, moved to HSE06's gap, without excitons, local fields, phonons or spin–orbit coupling", "program": "dft", "known_error": "In our tests on 54 crystals with direct gaps over 1.2 eV, it missed the refractive index measured below the gap by 3% on average, while Abbe numbers were about a quarter too high, and absorption near the edge was often only half the measured."}, "notes": ["The onsets share the error of HSE06's gap. In our tests on 19 crystals other than halides to which it gave over 6 eV, HSE06 missed the measured gap, mostly an edge of absorption, by 0.65 eV on average, and was usually too narrow.", "The remaining notes are on the crystal's structure and ground state.", "The gap in r²SCAN is typically 20 to 30% too narrow, by our tests."], "caution": "The crystal's structure or ground state is in some doubt; see the notes after the results.", "values": {"refractive_index_at_long_wavelengths": 1.38, "electronic_permittivity": 1.91, "refractive_index_at_589_nm": 1.39, "birefringence_at_long_wavelengths": 0.001, "birefringence_at_589_nm": 0.001, "abbe_number": 87, "onset_of_direct_absorption_at_1_per_μm_eV": 9.08, "onset_above_band_gap_eV": 1.82, "onset_of_direct_absorption_at_10_per_μm_eV": 9.54, "direct_absorption_at_589_nm_per_μm": 0, "efficiency_of_an_ideal_solar_cell_0.5_μm_thick_by_direct_absorption_percent": 0.0}, "measured": ["Measured on SiO2 (amorphous): electronic permittivity 2.25.", "Measured on SiO2 (α-quartz, P3121): electronic permittivity 2.4.", "Measured on SiO2 (quartz, P3121): refractive index 1.54 (natural).", "Measured on SiO2 (quartz, P3121): refractive index 1.5 (rounded).", "Measured on SiO2 (quartz, P3121): refractive index 1.544 (optical frequencies).", "Measured on SiO2 (quartz, P3121): size of the birefringence 0.009 (amethyst quartz).", "Measured on SiO2 (quartz (amethyst), P3121): size of the birefringence 0.009 (single crystal).", "Measured on SiO2 (quartz, P3121): size of the birefringence 0.009 (approximate value)."], "structure": {"cell": {"a": 10.121, "c": 8.546}, "sites": [["Si", "16l", 0.1448, 0.6448, 0.1875], ["O", "8e", 0.25, 0.25, 0.25], ["O", "8h", 0.1442, 0.6442, 0], ["O", "16j", 0.3149, 0, 0.25]], "relaxed_in": "r²SCAN", "starting_structure": "a calculated one from the Open Quantum Materials Database"}, "ground_state": {"method": "r²SCAN", "program": "dft", "energy_above_hull_meV_per_atom": 23, "magnetic_order": "none"}, "notes_on_the_results": {"notes": ["Every transition is moved up by 1.02 eV, which makes the least direct gap 7.28 eV, as in HSE06. The band gap in HSE06 is 7.26 eV, and without phonons nothing is absorbed between the two.", "The transition across r²SCAN's least direct gap, at Γ, is forbidden or nearly so: its Kane energy 2|p|²/m is under 0.01 eV. The first transition at that point whose mean Kane energy is 1 eV or more lies 2.03 eV higher.", "Direct absorption that is under 1 per μm, but can still matter in a thick piece, begins at the least direct gap of 7.28 eV.", "The polarisations' onsets lie close together: their spread, from where one reaches 1 per μm to where all do, is 0.01 eV.", "Up to 14 eV, the mean ε₂, smoothed by 0.1 eV, has a peak of 2.4 at 11.6 eV.", "The remaining notes are on the crystal's structure and ground state.", "The crystal lies 23 meV per atom above another structure of this formula, a measured one (COD 9005017) in space group P3_221."]}, "run_times": {"this_property": ["HSE06 single point with band energies (24 atoms, 3×3×3 k-mesh, bands at 5 k-points): 28 s on 16 vCPUs (Intel Xeon).", "r²SCAN single point with independent-particle optics (24 atoms, 45 k-points, 157 bands, k·p interpolation between the k-points): 90 s on 4 vCPUs (Intel Xeon).", "r²SCAN single point with independent-particle optics (24 atoms, 45 k-points, 1 k-point for the optics, 57 empty bands): 27 s on 4 vCPUs (Intel Xeon).", "Together these used 15 vCPU-minutes."]}}